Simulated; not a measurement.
{"formula": "ScSe2", "space_group": "P-1", "property": "spin–orbit splittings at the band edges", "method": {"name": "r²SCAN with spin–orbit coupling", "program": "our DFT code", "known_error": "In our tests on 11 semiconductors with no atom heavier than tellurium, r²SCAN's split-off energies were typically 5% under the measured ones (in Carrier and Wei, arXiv:cond-mat/0403409), while its gaps are usually too narrow, and its spin splittings have had only one test against measurement (Sakano et al., arXiv:1205.3005)."}, "notes": ["The bands, and so the gap, were made self-consistent with spin–orbit coupling, with no atom moved.", "The crystal has an inversion, which with time reversal keeps every level twofold, so no band's spins are split.", "Coordinates of k are in the reciprocal axes of the conventional cell.", "The remaining notes are on the crystal's structure and ground state.", "The gap in r²SCAN+rVV10 is typically 20 to 30% too narrow, by our tests."], "values": {"r²SCAN_gap_without_the_coupling_eV": 1.16, "r²SCAN_gap_with_the_coupling_eV": 1.14, "valence_top_at": "zone-boundary point k = (0, 0, 0.5)", "conduction_bottom_at": "zone-boundary point k = (0.5, 0.5, 0)", "valence_spin_splitting_meV": 0, "valence_spin_splitting_coefficient_α_eV_Å": 0, "conduction_spin_splitting_meV": 0, "conduction_spin_splitting_coefficient_α_eV_Å": 0}, "structure": {"cell": {"a": 3.852, "b": 5.966, "c": 7.122, "alpha": 69.81, "beta": 82.59, "gamma": 81.03}, "sites": [["Sc", "2i", 0.1973, 0.4657, 0.2272], ["Se", "2i", 0.2119, 0.7845, 0.8686], ["Se", "2i", 0.4061, 0.3044, 0.614]], "relaxed_in": "r²SCAN+rVV10", "starting_structure": "a calculated one from the Alexandria database"}, "ground_state": {"method": "r²SCAN+rVV10", "program": "our DFT code", "energy_above_hull_meV_per_atom": 107, "magnetic_order": "none"}, "repeats": [{"of": "a study of the band edges with spin–orbit coupling", "report": ["VASP calculated the crystal again in r²SCAN with spin–orbit coupling, self-consistently and with no atom moved. VASP's levels were taken at the k-points of our DFT code's edges. The bands without the coupling are our DFT code's.", "Band gap with the coupling: 1.14 eV, indirect, from the zone-boundary point k = (0, 0, 0.5) to the zone-boundary point k = (0.5, 0.5, 0). Here k is in the reciprocal axes of the conventional cell.", "Without the coupling, neither edge is a threefold level that lies clear of the other bands, so no split-off energy is given.", "The crystal has an inversion, which with time reversal keeps every level twofold, so no band's spins are split."]}], "notes_on_the_results": {"notes": ["Without the coupling, neither edge is a threefold level that lies clear of the other bands, so no split-off energy is given.", "The remaining notes are on the crystal's structure and ground state.", "Another structure of this formula, one from Alexandria in space group C2/m, lies 53 meV per atom below the crystal."]}, "run_times": {"this_property": ["Our DFT code, r²SCAN single point, 2 runs (6 atoms): 6 s (72 k-points) and 16 s (300 k-points) on 4 vCPUs (AMD EPYC).", "Our DFT code, r²SCAN single point with band energies (6 atoms, 72 k-points, bands at 240 k-points): 9 s on 16 vCPUs (AMD EPYC).", "Our DFT code, r²SCAN single point with band energies, 3 runs (6 atoms, 72 k-points): from 6 s (bands at 30 k-points) to 14 s (bands at 75 k-points) on 4 vCPUs (AMD EPYC), summing to 28 s.", "Our DFT code, r²SCAN+SOC single point with band energies (6 atoms, 72 k-points, with a search for the band edges over many further k-points): 11 s on 16 vCPUs (AMD EPYC).", "Together these used 8.7 vCPU-minutes."]}}